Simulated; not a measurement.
{"formula": "AgSeS5", "space_group": "P-1", "property": "Bader charges", "method": {"name": "r²SCAN+rVV10, with Bader's analysis of the density", "program": "our DFT code", "known_error": "In our tests on over 100 crystals, our DFT code's and VASP's mean charges of an element differed by 0.01 e in the median, and by about 0.3 e at most, in perchlorates, where our DFT code's match a calculation with all the electrons."}, "notes": ["Sites are numbered by element in the order of the structure's list, and are given only where an element's atoms differ by 0.05 e or more.", "A Bader charge is not an oxidation state: in a salt it's usually smaller, and in an alloy it also counts how the atoms share the space.", "Our own script averages the atoms' charges, and gives any maximum of the density on a bond between two like atoms of a non-metal or metalloid to those atoms.", "The remaining notes are on the crystal's structure and ground state.", "r²SCAN+rVV10 puts Cu's and Ag's filled d levels too high, so such a compound's gap is typically 0.6 to 1.1 eV too narrow, and can close."], "caution": "The crystal's structure or ground state is in some doubt; see the notes after the results.", "values": {"mean_charges_e": {"Ag": 0.46, "Se": -0.1, "S": -0.07}, "charges_of_unlike_sites_e": {"Ag1": 0.49, "Ag2": 0.43, "S1": -0.09, "S2": -0.01, "S3": -0.25, "S4": 0.02, "S5": -0.04}, "mean_basin_volumes_Å3": {"Ag": 20.2, "Se": 26.6, "S": 25.6}}, "structure": {"cell": {"a": 5.549, "b": 7.191, "c": 10.143, "alpha": 113.85, "beta": 99.77, "gamma": 94.29}, "sites": [["Ag", "1a", 0, 0, 0], ["Ag", "1e", 0.5, 0.5, 0], ["Se", "2i", 0.0684, 0.2748, 0.9052], ["S", "2i", 0.0965, 0.0769, 0.673], ["S", "2i", 0.2879, 0.4654, 0.6116], ["S", "2i", 0.3899, 0.0714, 0.1763], ["S", "2i", 0.4048, 0.2236, 0.6512], ["S", "2i", 0.3462, 0.714, 0.818]], "relaxed_in": "r²SCAN+rVV10", "starting_structure": "a calculated one from the Alexandria database"}, "ground_state": {"method": "r²SCAN+rVV10", "program": "our DFT code", "energy_above_hull_meV_per_atom": 120, "magnetic_order": "none"}, "notes_on_the_results": {"notes": ["The basins leave out 3% of the cell, where the density is under 0.001 electrons per bohr³.", "The remaining notes are on the crystal's structure and ground state.", "The crystal's relaxation moved far from the starting structure."]}, "run_times": {"this_property": ["Our DFT code, r²SCAN+rVV10 single point with Bader charges (14 atoms, 140 k-points): 22 s on 16 vCPUs (AMD EPYC)."]}}